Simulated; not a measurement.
{"subject": "A step of wet etching: the Si–O bond of Si(C(CH₃)₃)(CH₃)₂–OSiH₃, attacked in water by H₃PO₄, with 3 further water molecules", "context": "The cluster is a free molecule that stands for one site of a silylated oxide or low-k film, with no lattice to hold it. The etchant is met in hot phosphoric acid. Clusters and etchants are crossed systematically, so this needn't be a workable etch, and one step's rate isn't a film's etch rate.", "cluster_smiles": "CC(C)(C)[Si:1](C)(C)[O:2][SiH3]", "etchant_smiles": "[OH:3]P(O)(O)=O", "numbered_atoms": "1 is the centre, 2 leaves it, and 3 or an atom like it attacks. Protons on N, O, S and halogens are free to move, so the names are of the starting forms.", "total_charge": 0, "method": {"search": "A learned potential (OrbMol-v2), with a correction for the solvent that we fitted to DFT, searched at random for the complexes, intermediates and saddles, with protons passing directly or by way of the other molecules. It kept only paths on which the named etchant breaks the named bond, though a water may bind the centre too, and which leave the cluster's other bonds whole. So an attack by another of the molecules, on another bond or on a capping group may be faster. Most of that search ran on a quicker network that we taught to copy the potential, which then refined the lowest. All structures are closed shells, so no path by way of radicals, or of the solid's own electrons and holes, was searched.", "structures_and_vibrations": "B3LYP-D4 in PySCF, in a C-PCM continuum of water with SMD's radii (but at least 2 Å for metals), then converged the lowest candidates, followed each saddle downhill to both its ends by relaxations in short steps, and gave the vibrations, by differences of its forces. Its basis is def2-SVP on H to F, and def2-TZVP on heavier atoms without the main groups' f functions, with diffuse functions on N, chalcogens and halogens. Every structure, vibration and energy here is from DFT or beyond. ", "energies": "Final energies are single points by PySCF, in the def2-TZVPD basis with density fitting, in SMD's continuum of water at 25 °C, with SMD18's radii for Br and I and at least 2 Å for each metal. Elements past Kr have def2's scalar-relativistic core potentials, and there is no other relativity, no spin–orbit coupling and no counterpoise correction. The second continuum is C-PCM, with 1.2 times the van der Waals radii (1.32 Å for H, and at least 2.4 Å for metals) and no surface tensions. The values in a vacuum are on the same structures. There most ions with two or more negative charges don't bind their last electrons, which only the basis holds in. CCSD(T) is a composite estimate of its basis limit in a vacuum, with ωB97M-V's solvation energy added: Hartree–Fock in quadruple zeta, MP2's correlation extrapolated from triple and quadruple zeta (both by PySCF), and Psi4's DLPNO-CCSD(T) less its local MP2 in triple zeta, with its normal cut-offs, but for a tight one on pairs and looser ones on triples. The bases are jun-cc-pV(n+d)Z for H, B to F and Al to Cl, cc-pwCVnZ for the d block, and aug-cc-pwCVnZ less its highest diffuse shell for the heavier p block, with core potentials from Cu on. The d block's outer cores and the heavier p block's d shells are correlated, and other cores are frozen. On 14 small reactions of ours, the local approximation was 0.014 eV (0.6% of their mean size) from canonical CCSD(T) on average, and at most 0.04 eV (3%), and bound every complex a little too weakly.", "charges_and_bond_orders": "Charges, Wiberg's bond orders (both in intrinsic atomic orbitals) and frontier levels are ωB97M-V's in SMD. Atoms are numbered by their lines in that point's own structure, and angles are in degrees.", "free_energies": "A free energy adds to each method's energy the zero-point and thermal terms of a rigid rotor and harmonic oscillator, with Grimme's free-rotor entropy for soft modes, at 1 mol/L. Each state is the lowest arrangement that was found for it, with no symmetry number or entropy of conformers, so values are for one bond. Changes of conformer and of hydrogen bonds, the moves of protons away from an intermediate's centre or within the reactants' and products' complexes, and a metal's uptake of water are all taken to be fast.", "barriers_and_rates": "The barrier is the largest rise in free energy along the path, from the separate reactants, their complex, or any intermediate that is reached before that rise's top. B3LYP-D4, with estimated thermal terms, judges which minima off the path are so reached. But where such a minimum seemed deep enough to raise the barrier, and its way in lay within about 30 kJ/mol of that top, ωB97M-V at 25 °C settles it for all methods. Every method's barrier is along the path that is lowest by ωB97M-V, which needn't be its own lowest. Rates are Eyring's, with no tunnelling or recrossing. The continuum is that of pure water at 25 °C at every temperature, which is a rough stand-in for a hot or concentrated bath, and its own entropy is counted in the energy. Bringing molecules together costs a gas's entropy here, so a barrier from the separate reactants probably grows too fast with temperature, by roughly 15 kJ/mol in 100 K, and these rates give no reliable activation energy."}, "known_errors": "These calculations missed their check against measurements, in every method. On 31 measured rates of molecules in water, ωB97M-V's barriers are 13 kJ/mol (17%) off on average, which is over a hundredfold in rate. It orders 49 of 53 clearly different pairs of molecules' rates rightly, but its differences are about as far off as the measured ones are large. Against 19 etch rates of Si, Ge and their compounds, each taken as one site's barrier, it's 27 kJ/mol (30%) off, and orders only 16 of 21 clear pairs rightly, so it doesn't predict selectivities. Its 22 activation energies are 30 kJ/mol (51%) too low on average. No molecule tested an oxidation, fluoride's attack on Si, or any bond of Si or Ge but Si–O, and nothing tested HfO₂, ZrO₂, a low-k film or any III–V compound but AlN. For Si–O bonds, ωB97M-V's barriers are 13 kJ/mol (19%) too high on average for four methylsiloxanes with H₃O⁺ and OH⁻, but 30 (30%) too low against six etch rates of silica. In our own tests, three new searches in place of the one, with an earlier and less thorough way of following them up, moved 102 barriers by 4 kJ/mol (6%) on average, 13 of them by over 10, and by at most 26. Converging and vibrating the structures again in a triple-zeta basis on every atom moved 21 smaller cases' barriers by 1.2 kJ/mol (1.4%) on average, and by at most 4. The forces leave out the grid's response. Adding it, on a finer grid, moved 34 structures' free energies by 0.3 kJ/mol on average (0.4% of a typical barrier), and by at most 3.", "separate_reactants": {"about": "The zero of every level is the cluster alone at 1 mol/L, and the etchant together with its waters at 1 mol/L, each in the continuum.", "cluster": {"centre": "Si5", "centre's_charge": 1.55, "centre's_neighbours": [{"atoms": "Si5–O8", "group": "O(Si), which leaves", "length_ang": 1.67, "bond_order": 0.71, "charge": -1.0, "hydrogen_bonds_accepted": 0}, {"atoms": "Si5–C2", "group": "C(C)(C)(C)", "length_ang": 1.896, "bond_order": 0.76, "charge": -0.34, "angle_from_the_leaving_atom": 108}, {"atoms": "Si5–C6", "group": "CH₃", "length_ang": 1.864, "bond_order": 0.84, "charge": -0.9, "angle_from_the_leaving_atom": 106}, {"atoms": "Si5–C7", "group": "CH₃", "length_ang": 1.866, "bond_order": 0.83, "charge": -0.91, "angle_from_the_leaving_atom": 108}], "highest_filled_eV": -9.351, "lowest_empty_eV": 0.947}, "etchant_with_its_waters": {"molecules": "H₃PO₄ + 3 H₂O", "highest_filled_eV": -11.023, "imaginary_modes_counted_as_real_per_cm": ["14i"]}}, "mechanism": "direct: no adduct of the new group was found to lie on the path", "lowest_path_found": [{"point": "the reactants' complex", "molecules": "Si₂C₆H₁₈O + H₃PO₄ + 3 H₂O", "free_energy_at_25_C_kJ_per_mol": {"ωB97M-V": 26.0, "PBE0-D3(BJ)": 21.5, "r²SCAN-D4": 22.2, "LC-ωPBE-D3(BJ)": 24.7, "ωB97M-V in C-PCM": 31.9}, "energy_without_thermal_terms_by_ωB97M-V_kJ_per_mol": -37.0, "centre": "Si5", "centre's_charge": 1.53, "centre's_neighbours": [{"atoms": "Si5–O8", "group": "O(Si), which leaves", "length_ang": 1.698, "bond_order": 0.67, "charge": -0.97, "hydrogen_bonds_accepted": 1}, {"atoms": "Si5–C2", "group": "C(C)(C)(C)", "length_ang": 1.891, "bond_order": 0.77, "charge": -0.33, "angle_from_the_leaving_atom": 107}, {"atoms": "Si5–C6", "group": "CH₃", "length_ang": 1.86, "bond_order": 0.85, "charge": -0.89, "angle_from_the_leaving_atom": 106}, {"atoms": "Si5–C7", "group": "CH₃", "length_ang": 1.863, "bond_order": 0.85, "charge": -0.9, "angle_from_the_leaving_atom": 107}]}, {"point": "saddle 1", "what": "Between the two ends of its descents, Si5–O12 forms, Si5–O8 breaks, H39 moves from O16 to O15, H40 moves from O15 to O17 and H43 moves from O17 to O8.", "unstable_mode_per_cm": "113i", "that_mode_mostly_changes": ["Si5–O12", "O17–H43"], "free_energy_at_25_C_kJ_per_mol": {"ωB97M-V": 127.9, "PBE0-D3(BJ)": 134.0, "r²SCAN-D4": 132.3, "LC-ωPBE-D3(BJ)": 131.5, "ωB97M-V in C-PCM": 136.5}, "energy_without_thermal_terms_by_ωB97M-V_kJ_per_mol": 65.8, "centre": "Si5", "centre's_charge": 1.46, "centre's_neighbours": [{"atoms": "Si5–O8", "group": "OH(Si), which leaves", "length_ang": 1.866, "bond_order": 0.46, "charge": -0.85, "hydrogen_bonds_accepted": 0}, {"atoms": "Si5–C2", "group": "C(C)(C)(C)", "length_ang": 1.922, "bond_order": 0.81, "charge": -0.31, "angle_from_the_leaving_atom": 99}, {"atoms": "Si5–C6", "group": "CH₃", "length_ang": 1.864, "bond_order": 0.88, "charge": -0.88, "angle_from_the_leaving_atom": 96}, {"atoms": "Si5–C7", "group": "CH₃", "length_ang": 1.871, "bond_order": 0.88, "charge": -0.86, "angle_from_the_leaving_atom": 94}, {"atoms": "Si5–O12", "group": "O(P)", "length_ang": 2.436, "bond_order": 0.17, "charge": -1.04, "hydrogen_bonds_accepted": 0, "angle_from_the_leaving_atom": 173}], "other_changing_bonds": [{"atoms": "O8–H43", "length_ang": 1.098, "bond_order": 0.53}, {"atoms": "O17–H43", "length_ang": 1.357, "bond_order": 0.29}]}, {"point": "the products' complex", "molecules": "SiC₆H₁₇PO₄ + SiH₄O + 3 H₂O", "free_energy_at_25_C_kJ_per_mol": {"ωB97M-V": 14.4, "PBE0-D3(BJ)": 6.2, "r²SCAN-D4": 8.4, "LC-ωPBE-D3(BJ)": 11.2, "ωB97M-V in C-PCM": 17.4}, "energy_without_thermal_terms_by_ωB97M-V_kJ_per_mol": -48.3, "centre": "Si5", "centre's_charge": 1.54, "centre's_neighbours": [{"atoms": "Si5–O8", "group": "OH(Si), which leaves", "length_ang": 4.314, "bond_order": 0, "charge": -0.9, "hydrogen_bonds_accepted": 1}, {"atoms": "Si5–C2", "group": "C(C)(C)(C)", "length_ang": 1.887, "bond_order": 0.79, "charge": -0.33}, {"atoms": "Si5–C6", "group": "CH₃", "length_ang": 1.859, "bond_order": 0.85, "charge": -0.89}, {"atoms": "Si5–C7", "group": "CH₃", "length_ang": 1.859, "bond_order": 0.85, "charge": -0.89}, {"atoms": "Si5–O12", "group": "O(P)", "length_ang": 1.701, "bond_order": 0.65, "charge": -0.95, "hydrogen_bonds_accepted": 0}]}], "barrier": {"at_25_C_kJ_per_mol": {"ωB97M-V": 127.9, "PBE0-D3(BJ)": 134.0, "r²SCAN-D4": 132.3, "LC-ωPBE-D3(BJ)": 131.5, "ωB97M-V in C-PCM": 136.5}, "range_over_the_methods_kJ_per_mol": 8.6, "that_range_as_percent_of_ωB97M-V's_barrier": 7, "by_ωB97M-V_it_runs": "from the separate reactants to saddle 1", "its_parts_by_ωB97M-V_kJ_per_mol": {"energy_in_a_vacuum": 10.8, "the_continuum": 55.0, "zero_point_energy": 6.0, "thermal_enthalpy": -0.8, "minus_T_times_entropy": 56.9}, "the_same_rise_by_the_structures'_B3LYP-D4_kJ_per_mol": 136.0}, "rates": [{"celsius": 25, "barrier_by_ωB97M-V_kJ_per_mol": 127.9, "log10_of_the_rate_per_second_with_1_mol_per_L_of_etchant": {"ωB97M-V": -9.6, "PBE0-D3(BJ)": -10.7, "r²SCAN-D4": -10.4, "LC-ωPBE-D3(BJ)": -10.2, "ωB97M-V in C-PCM": -11.1}, "log10_of_the_dilute_rate_constant_from_the_separate_reactants_by_ωB97M-V_L_per_mol_s": -9.6}, {"celsius": 80, "barrier_by_ωB97M-V_kJ_per_mol": 138.5, "log10_of_the_rate_per_second_with_1_mol_per_L_of_etchant": {"ωB97M-V": -7.6, "PBE0-D3(BJ)": -8.5, "r²SCAN-D4": -8.3, "LC-ωPBE-D3(BJ)": -8.2, "ωB97M-V in C-PCM": -8.9}}, {"celsius": 160, "barrier_by_ωB97M-V_kJ_per_mol": 153.8, "log10_of_the_rate_per_second_with_1_mol_per_L_of_etchant": {"ωB97M-V": -5.6, "PBE0-D3(BJ)": -6.3, "r²SCAN-D4": -6.1, "LC-ωPBE-D3(BJ)": -6.0, "ωB97M-V in C-PCM": -6.6}}], "net_reaction": {"about": "That bond's reaction with the neutral reagent, between separate molecules in the continuum with no explicit water, each at 1 mol/L but for water, which is pure. Against eight measured equilibria, ωB97M-V's net reactions are 28 kJ/mol (109%) too favourable for the four in which HF replaces a borate's OH, and 6 (47%) off on average for the rest.", "smiles": "CC(C)(C)[Si](C)(C)O[SiH3] + O=P(O)(O)O >> CC(C)(C)[Si](C)(C)OP(=O)(O)O + O[SiH3]", "free_energy_at_25_C_kJ_per_mol": {"ωB97M-V": -1.8, "PBE0-D3(BJ)": -2.3, "r²SCAN-D4": -0.3, "LC-ωPBE-D3(BJ)": -3.5, "CCSD(T)": -0.9, "ωB97M-V in C-PCM": 4.2}, "energy_without_thermal_terms_by_ωB97M-V_kJ_per_mol": -7.5}, "starts_in_the_search": 9292, "series": ["Si(CH₃)₂R–OSiH₃, in which what changes is the group R on the centre", "Si(C(CH₃)₃)(CH₃)₂–OSiH₃ with each etchant"], "structures_ang": {"the separate cluster": ["C 1.562 0.671 -1.296", "C 0.723 -0.469 -0.688", "C 1.554 -1.193 0.389", "C 0.338 -1.471 -1.793", "Si -0.854 0.246 0.084", "C -1.933 1.071 -1.192", "C -1.810 -1.057 1.018", "O -0.410 1.438 1.165", "Si 0.315 1.786 2.587", "H 1.009 1.217 -2.077", "H 1.873 1.401 -0.532", "H 2.480 0.265 -1.761", "H 1.006 -2.042 0.830", "H 2.486 -1.592 -0.051", "H 1.847 -0.519 1.211", "H -0.228 -0.988 -2.606", "H -0.276 -2.300 -1.402", "H 1.246 -1.915 -2.241", "H -2.323 0.333 -1.911", "H -1.379 1.838 -1.755", "H -2.795 1.558 -0.705", "H -2.095 -1.886 0.350", "H -1.218 -1.476 1.847", "H -2.733 -0.627 1.439", "H -0.334 2.983 3.178", "H 0.195 0.650 3.537", "H 1.756 2.078 2.376"], "the reactants' complex": ["C 1.254 2.801 -1.678", "C 0.260 1.632 -1.810", "C -0.909 1.846 -0.830", "C -0.281 1.577 -3.253", "Si 1.130 -0.001 -1.420", "C -0.044 -1.443 -1.425", "C 2.587 -0.314 -2.538", "O 1.722 0.122 0.167", "Si 3.208 0.426 0.844", "O -0.042 -0.423 2.063", "P 0.229 -1.831 2.752", "O -0.568 -1.744 4.096", "O -0.426 -2.927 1.838", "O 1.661 -2.123 2.976", "O -2.802 -2.537 0.891", "O -2.777 0.083 1.642", "O -3.085 -1.173 4.038", "H 0.754 3.755 -1.926", "H 2.115 2.692 -2.357", "H 1.643 2.893 -0.651", "H -1.665 1.049 -0.912", "H -0.566 1.878 0.216", "H -1.413 2.806 -1.043", "H 0.528 1.445 -3.990", "H -0.804 2.518 -3.500", "H -1.001 0.753 -3.391", "H -0.883 -1.287 -0.732", "H 0.479 -2.367 -1.130", "H -0.459 -1.592 -2.435", "H 3.304 0.522 -2.530", "H 2.244 -0.453 -3.576", "H 3.120 -1.230 -2.234", "H 2.976 0.862 2.238", "H 4.038 -0.802 0.825", "H 3.899 1.493 0.085", "H 0.584 -0.208 1.310", "H -3.332 -0.609 4.787", "H -1.366 -2.761 1.476", "H -2.771 -2.657 -0.071", "H -2.934 -1.567 1.028", "H -1.799 0.141 1.674", "H -3.088 0.877 1.182", "H -3.152 -0.598 3.239", "H -1.567 -1.526 4.068"], "saddle 1": ["C -1.987 -0.160 -0.095", "C -1.134 0.534 0.983", "C -1.410 -0.155 2.338", "C -1.581 2.004 1.132", "Si 0.731 0.445 0.524", "C 1.783 1.825 1.204", "C 1.374 -0.520 -0.944", "O 1.272 -0.844 1.761", "Si 2.195 -0.789 3.174", "O 1.482 2.064 -3.424", "P 0.012 2.007 -2.753", "O 0.250 2.011 -1.279", "O -0.683 3.397 -3.198", "O -0.812 0.940 -3.402", "O -0.417 -3.486 -1.324", "O -1.267 -1.725 -3.248", "O 0.441 -3.072 1.152", "H -1.878 0.319 -1.076", "H -3.054 -0.115 0.188", "H -1.719 -1.222 -0.205", "H -1.213 -1.235 2.313", "H -0.816 0.283 3.156", "H -2.474 -0.019 2.597", "H -2.639 2.033 1.445", "H -0.996 2.531 1.904", "H -1.487 2.563 0.193", "H 1.592 1.973 2.279", "H 2.853 1.595 1.073", "H 1.571 2.773 0.695", "H 2.172 0.064 -1.425", "H 1.796 -1.488 -0.642", "H 0.595 -0.699 -1.692", "H 3.575 -0.385 2.834", "H 1.590 0.173 4.117", "H 2.159 -2.163 3.716", "H 1.469 2.009 -4.394", "H 0.235 -4.025 -1.796", "H -0.279 4.179 -2.786", "H -0.686 -2.784 -1.971", "H 0.119 -3.155 0.205", "H -2.234 -1.785 -3.276", "H -1.074 -0.753 -3.251", "H 0.893 -1.838 1.488", "H -0.318 -3.305 1.711"], "the products' complex": ["C 1.732 -0.696 -2.554", "C 0.192 -0.731 -2.495", "C -0.295 -2.180 -2.683", "C -0.389 0.158 -3.613", "Si -0.392 -0.068 -0.828", "C 0.167 1.679 -0.529", "C -2.221 -0.261 -0.558", "O -1.682 0.947 3.161", "Si -2.343 2.426 2.824", "O 2.295 -1.763 1.748", "P 0.851 -1.168 1.776", "O 0.368 -1.091 0.298", "O 0.752 0.161 2.462", "O 0.040 -2.303 2.479", "O 2.790 1.916 1.865", "O -2.424 -1.656 2.843", "O 3.918 -0.175 0.545", "H 2.128 0.324 -2.421", "H 2.183 -1.337 -1.779", "H 2.083 -1.063 -3.535", "H -1.395 -2.246 -2.684", "H 0.062 -2.579 -3.649", "H 0.083 -2.845 -1.889", "H -0.073 -0.221 -4.602", "H -0.041 1.200 -3.532", "H -1.491 0.167 -3.600", "H 1.256 1.781 -0.648", "H -0.322 2.352 -1.252", "H -0.103 2.015 0.482", "H -2.529 -1.315 -0.641", "H -2.788 0.324 -1.300", "H -2.497 0.102 0.444", "H -1.417 3.516 3.224", "H -2.650 2.570 1.379", "H -3.598 2.511 3.604", "H 2.979 -1.174 1.254", "H -2.915 -1.763 2.013", "H -0.747 0.734 2.885", "H 2.002 1.374 2.108", "H 2.444 2.609 1.282", "H -0.954 -2.088 2.621", "H -2.320 -0.679 2.957", "H 3.673 -0.143 -0.394", "H 3.587 0.679 0.933"]}, "run_times": ["search by a learned potential (OrbMol-v2) plus a model of solvation (44 atoms): 1,236 s on 32 vCPUs (Intel Xeon).", "convergence of saddles, with the descents to their ends, by B3LYP-D4 in C-PCM water, in PySCF (44 atoms): 2,724 s on 16 vCPUs (Intel Xeon).", "relaxation of the lowest candidates by B3LYP-D4 in C-PCM water, in PySCF, 2 runs (44 atoms): 1,133 to 1,157 s each on 16 vCPUs (AMD EPYC, Intel Xeon).", "vibrations by B3LYP-D4 in C-PCM water, in PySCF, 6 runs (44 atoms): 1,075 to 1,792 s each on 32 vCPUs (AMD EPYC, Intel Xeon).", "search by a learned potential (OrbMol-v2) plus a model of solvation, 3 runs (17 to 29 atoms): 428 to 463 s each on 16 vCPUs (AMD EPYC, Intel Xeon).", "relaxation of the lowest candidates by B3LYP-D4 in C-PCM water, in PySCF, 2 runs (27 to 29 atoms): 249 to 529 s each on 8 vCPUs (AMD EPYC, Intel Xeon).", "vibrations by B3LYP-D4 in C-PCM water, in PySCF, 3 runs (17 to 29 atoms): 212 to 1,096 s each on 16 vCPUs (AMD EPYC, Intel Xeon).", "relaxation of the lowest candidates by B3LYP-D4 in C-PCM water, in PySCF, 3 runs (6 to 17 atoms): 17 to 276 s each on 4 vCPUs (AMD EPYC).", "search by a learned potential (OrbMol-v2) plus a model of solvation, 2 runs (6 to 8 atoms): 18 to 161 s each on 4 vCPUs (AMD EPYC).", "vibrations by B3LYP-D4 in C-PCM water, in PySCF, 2 runs (6 to 8 atoms): 21 to 79 s each on 4 vCPUs (AMD EPYC).", "def2-TZVPD single points in PySCF, in four functionals in SMD water, and in ωB97M-V also in C-PCM and a vacuum, 3 runs (44 atoms): 968 to 1,362 s each on 16 vCPUs (AMD EPYC).", "def2-TZVPD single points in PySCF, in four functionals in SMD water, and in ωB97M-V also in C-PCM and a vacuum, 5 runs (6 to 29 atoms): 39 to 968 s each on 4 vCPUs (AMD EPYC)."]}